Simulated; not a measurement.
{"formula": "Ba5Se4S", "space_group": "Immm", "property": "point defect", "of": {"defect": "interstitial Se"}, "method": {"name": "HSE06 supercell at one k-point, with the atoms held where r²SCAN+rVV10 left them after a search in PBEsol, and corrected for its size", "program": "VASP 6.6.1, with our DFT code for the band gap and the permittivities, and pydefect 0.10.1 for the correction"}, "notes": ["Charges from +2 to −2 were calculated, in a supercell of 50 atoms whose images lie 11.4 Å apart. There, at one mean-value k-point, away from Γ, VASP relaxed 44 defect structures with PBEsol, and then, with r²SCAN+rVV10, the best at each charge that the defect held. A relaxation stops, often at its first step in the second functional, once it is predicted to gain under 4 meV more in the first or 8 meV in the second, and that gain is counted. One that runs out of steps may have up to 50 meV left. The size correction (after Kumagai and Oba) uses a static permittivity of 12.1 to 12.5 by axis.", "Only its likeliest places were calculated, so a lower one may have been missed. Only the nearest neighbours are listed, so longer bonds may be left out.", "The remaining notes are on the crystal's structure and ground state.", "The gap in r²SCAN+rVV10 is typically 20 to 30% too narrow, by our tests."], "caution": "Some of these results are doubtful; see the notes after them.", "values": {"host_band_gap_eV": 2.84, "stable_charges": [2, 0, -2], "transition_levels": [{"charges": "+2/0", "above_valence_band_eV": 0.23, "below_conduction_band_eV": 2.61}, {"charges": "0/-2", "above_valence_band_eV": 2.56, "below_conduction_band_eV": 0.28}]}, "structure": {"cell": {"a": 4.64, "b": 6.57, "c": 23.216}, "sites": [["Ba", "2a", 0, 0, 0], ["Ba", "4i", 0, 0, 0.2007], ["Ba", "4i", 0, 0, 0.4036], ["Se", "4j", 0.5, 0, 0.0996], ["Se", "4j", 0.5, 0, 0.3016], ["S", "2d", 0.5, 0, 0.5]], "relaxed_in": "r²SCAN+rVV10", "starting_structure": "a calculated one from the Alexandria database"}, "ground_state": {"method": "r²SCAN+rVV10", "program": "our DFT code", "energy_above_hull_meV_per_atom": 4, "magnetic_order": "none"}, "notes_on_the_results": {"notes": ["VASP then ran HSE06 on eight of the defect's structures and on the perfect cell, with the atoms held. Those are the states that were stable in r²SCAN or might become so, and the hybrid hasn't tested any other charge. The valence-band top is the perfect cell's highest level, moved by r²SCAN's step from its k-point to the true top, and the gap of 2.8 eV is HSE06's by our DFT code.", "As the Fermi level rises through the gap, the defect's charge goes from +2 to 0, then −2. (+2/0) lies 0.23 eV above the valence-band top and 2.61 eV below the conduction-band bottom. It takes more than one electron at once (negative U), and there the charge +1 lies 0.21 eV higher. (0/−2) lies 2.56 eV above the valence-band top and 0.28 eV below the conduction-band bottom. It takes more than one electron at once (negative U), and there the charge −1 lies 0.40 eV higher.", "Counting from the valence-band top, the study from r²SCAN+rVV10's energies, in the same gap, has (+2/0) at 0.28 eV; (0/−2) at 2.46 eV.", "At a charge of −2, it has 6 Ba at 3.10 to 3.62 Å and 1 S at 3.26 Å, and one S atom has moved 2.9 Å away from it. At a charge of 0, it has 6 Ba at 3.25 to 3.34 Å, and one S atom has moved 4.8 Å away from it. At a charge of +2, it has 3 Se at 2.55 to 2.63 Å and 1 Ba at 2.96 Å, and one Ba atom has moved 0.8 Å away from it.", "Where this defect's charge is −2, an atom has left its site, or a carrier lies some way off, so the defect has no clear centre. The size correction's point charge is then put at whichever of several places, among the defect's parts, makes the correction largest. One point charge describes so extended a defect only roughly, so that energy and its levels are less sure.", "That near the valence-band top, and at so high a charge, (+2/0) may not lie in the gap at all, given the error of the correction for the cell's size. That near the conduction-band bottom, and at so high a charge, (0/−2) may not lie in the gap at all, given the error of the correction for the cell's size. At charges of +2, 0 and −2, nine of the structures began with this Se exchanged with a nearby S. Low-lying results were relaxed at neighbouring charges too. The promising ones were relaxed with r²SCAN+rVV10 too, and were to count only where they lay over 0.05 eV below the best other structure. In VASP's runs with r²SCAN+rVV10, those led to a lower structure than the rest of the search did, by 0.11 eV at +1, 0.34 eV at 0, 0.51 eV at −1 and 0.65 eV at −2. At +1 and 0 the hybrid was run both on the best of those structures and on the best other one, and took the lower by its own energies. At +1, 0, −1 and −2 this Se has taken the place of one S, and lies 0.07 to 0.41 Å from that site. So the defect is there really Se on S's site, with an interstitial S 2.27 to 4.82 Å away. At 0 that S has 1 S at 2.08 Å. No barrier between the forms was calculated, so a higher one may persist, with other levels. Not every stable charge has that form, and a level between two forms holds only in equilibrium, since the atoms have to change places. The distortions that might trap a carrier at −2 were sought only on the Se and the atoms nearest it, which needn't include the displaced S. Once this Se has the site of one S, and that atom lies about 5.1 Å away or more, the two are taken as separate defects, and aren't counted here. Those may together cost less.", "HSE06 often makes so wide a gap too narrow, by a few tenths of an eV or, in the widest, by over 2 eV, so levels may lie further from one edge or both than is given, and one just inside the true gap may be missed."], "on_the_method": {"known_error": "This sort of defect wasn't checked systematically, but donors' levels deeper than 0.1 eV were 0.3 eV from measured ones on average, and anion vacancies' 0.5 eV."}}, "run_times": {"this_property": ["Our DFT code, r²SCAN single point, 2 runs (10 atoms): 9 s (25 k-points) and 16 s (120 k-points) on 4 vCPUs (AMD EPYC).", "Our DFT code, r²SCAN single point with band energies, 2 runs (10 atoms, 25 k-points): 10 s (bands at 13 k-points) and 20 s (bands at 59 k-points) on 4 vCPUs (AMD EPYC).", "Our DFT code, HSE06 single point with band energies (10 atoms, 25 k-points, bands at 4 k-points): 1.9 min on 16 vCPUs (Intel Xeon).", "Our DFT code, r²SCAN single point with band energies (10 atoms, 64 k-points, bands at 4 k-points): 31 s on 4 vCPUs (Intel Xeon).", "Our DFT code, r²SCAN DFPT Γ-point phonons, permittivity and Born charges with their ground state (10 atoms, 40 k-points, further k-points of its own for the field's response): 61 s on 16 vCPUs (Intel Xeon).", "pydefect, finite-size charge corrections, 50 runs: 1 to 7 s each on 4 vCPUs, summing to 2.2 min.", "Its runs, timed or not, include those on the perfect crystal, and the semilocal search for the defect's structures."]}}